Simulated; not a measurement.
{"material": "amorphous B₆₆Zr₂₂Si₁₂ oxynitride with 17% N", "family": "silicate glasses and oxynitrides", "design": {"base": "B", "second": "Si", "second_percent": 12, "third": "Zr", "third_percent": 22, "fourth": null, "fourth_percent": 0, "nitrogen": 17}, "nominal_atomic_percent": {"B": 25.99, "N": 10.3, "O": 50.31, "Si": 4.73, "Zr": 8.66}, "method": "One cell of this glass, which learned potentials quenched from the melt and DFT then relaxed. One cell's values scatter about the glass's. Springs kept the hot anions from pairing. So fast a quench leaves more disorder than a real glass has, and the composition may really crystallise or unmix. VASP then calculated the cells in r²SCAN+rVV10 at one k-point, without spin. A cell counts as relaxed if no force is over 0.15 eV/Å. A learned potential proposes how the ions follow a strain or a field, and directions in which it slides are pinned. That can leave one cell's modulus a fifth too high. The moduli are Voigt's averages, an upper bound. Neighbours are counted within 1.32 times the cation's usual distance to its three nearest anions, and their means are over the cations. The mean bond length averages each kind of bond's median. The formation energy is from the elements' crystals and molecules, whose runs had their own cutoff and k-meshes, with no correction. The electrons' responses are plain r²SCAN's. The spectrum is of independent electrons on a finer mesh, with the empty bands raised by HSE06's shift. Tauc's line is fitted where α is 30,000 to 200,000 per cm, and no gap is given where it ends well below the cells' lowest transitions. The index is at 633 nm, from ε∞ in a finite field, with that spectrum's dispersion.", "check_against_measurements": {"summary": "Against measurements on dense films and bulk glasses of oxides and oxynitrides, this method's mean error, and its root-mean-square error in a change, were: density 1% low and 5% (45 cases); Young's modulus 18% low and 21% (29 cases); index 1% high and 3% (34 cases); dielectric constant κ 3% low and 37% (76 cases); Tauc gap 13% low and 23% (31 cases, and 1 with no value). Over amorphous materials of all sorts, they were 1% high and 2% for 50 bond lengths, and 1% high and 13% for 53 coordination numbers. No formation energy or thermal conductivity was compared.", "properties": {"density": {"bar": "met", "least_change_taken_as_resolved": "12%"}, "Young's modulus": {"bar": "missed, with an error in a change of 21% (23% among films), against a bar of 11% and 64% for predicting no change", "least_change_taken_as_resolved": "26%"}, "refractive index": {"bar": "missed, with an error in a change of 4.1% among films, against a bar of 3.5% and 19% for predicting no change", "least_change_taken_as_resolved": "7%"}, "dielectric constant κ": {"bar": "missed, with an error in a change of 37% (45% among films), against a bar of 15% and 90% for predicting no change", "least_change_taken_as_resolved": "57%"}, "Tauc gap": {"bar": "missed, with an error in a change of 23%, against a bar of 9% and 39% for predicting no change", "least_change_taken_as_resolved": "26%"}, "mean bond length": {"bar": "missed, with an error in a change of 2.7% among films, against a bar of 2% and 22% for predicting no change", "least_change_taken_as_resolved": "4%"}, "mean coordination number": {"bar": "missed, with an error in a change of 13% (15% among films), against a bar of 10% and 69% for predicting no change", "least_change_taken_as_resolved": "17%"}}}, "caution": "Some of these results are doubtful; see the notes after them.", "atoms_in_the_cell": {"B": 26, "N": 10, "O": 50, "Si": 5, "Zr": 8}, "density_g_per_cm3": 2.921, "youngs_modulus_gpa": 70.499, "mean_coordination": 3.692, "mean_bond_length_angstrom": 1.658, "formation_energy_ev_per_atom": -2.483, "static_dielectric_constant": 6.731, "refractive_index": 1.742, "tauc_gap_ev": 5.361, "bulk_modulus_gpa": 52.104, "shear_modulus_gpa": 27.658, "electronic_dielectric_constant": 2.967, "hse06_gap_between_levels_at_gamma_ev": 4.94, "failures": [], "structure_from_the_learned_potential": {"cubic_cell_side_angstrom": 10.655, "positions_angstrom": {"B": [[8.557, 7.146, 5.948], [0.102, 3.958, 9.449], [1.176, 6.228, 1.797], [8.88, 9.401, 6.769], [10.331, 4.378, 1.955], [2.768, 9.464, 8.013], [2.004, 3.96, 4.084], [10.498, 0.275, 5.876], [5.26, 8.949, 0.579], [0.343, 1.94, 4.253], [8.963, 1.438, 2.997], [7.295, 2.565, 4.541], [4.684, 5.085, 6.669], [1.851, 7.546, 3.89], [3.796, 0.223, 6.079], [5.694, 6.655, 1.878], [9.094, 5.707, 3.842], [4.805, 1.604, 9.023], [6.272, 5.139, 8.526], [6.237, 6.971, 6.694], [10.498, 10.285, 3.515], [10.578, 8.52, 5.181], [3.226, 10.274, 1.143], [0.407, 2.841, 6.44], [8.394, 3.75, 8.541], [7.211, 10.274, 10.412]], "N": [[6.62, 9.697, 0.789], [0.173, 9.926, 4.891], [1.603, 3.326, 7.097], [9.47, 5.095, 2.807], [9.435, 8.263, 6.061], [0.199, 1.636, 5.67], [3.188, 1.058, 0.999], [5.778, 5.19, 9.822], [10.306, 1.064, 3.294], [5.475, 6.004, 7.543]], "O": [[7.324, 4.4, 8.025], [1.02, 4.867, 9.555], [4.564, 5.366, 5.372], [3.53, 9.834, 6.942], [8.312, 2.442, 3.629], [10.564, 8.339, 9.486], [6.304, 3.453, 4.278], [1.969, 6.752, 2.777], [9.397, 4.35, 9.27], [2.793, 8.14, 8.388], [5.343, 1.509, 10.254], [5.667, 1.164, 2.222], [8.509, 2.384, 8.455], [0.618, 7.536, 4.572], [4.271, 9.464, 1.558], [3.341, 1.511, 6.254], [5.539, 7.46, 0.801], [7.611, 9.6, 7.17], [4.885, 8.999, 9.878], [4.514, 10.59, 4.988], [9.967, 3.206, 1.33], [0.945, 4.877, 1.727], [6.568, 9.602, 3.46], [8.567, 6.262, 4.885], [7.346, 1.807, 5.677], [6.265, 5.372, 1.776], [7.587, 6.92, 6.867], [1.74, 4.978, 4.981], [2.045, 9.707, 0.656], [1.016, 6.213, 7.267], [9.658, 10.582, 6.929], [2.908, 8.264, 4.293], [5.555, 1.289, 7.954], [1.992, 10.422, 8.648], [10.27, 3.984, 6.239], [4.194, 3.943, 7.242], [10.245, 9.346, 2.576], [5.638, 7.823, 5.862], [3.469, 2.081, 8.846], [0.329, 2.587, 9.602], [4.904, 3.439, 1.252], [5.211, 6.858, 3.125], [2.989, 6.423, 10.254], [0.659, 7.047, 0.831], [7.405, 3.227, 0.32], [1.079, 2.973, 3.812], [7.908, 0.28, 9.603], [10.464, 0.438, 0.121], [3.199, 3.888, 3.462], [8.238, 0.708, 2.024]], "Si": [[1.03, 4.873, 6.446], [3.151, 2.702, 7.301], [6.19, 4.257, 0.504], [4.71, 1.811, 1.09], [6.754, 10.611, 2.257]], "Zr": [[4.86, 8.746, 4.314], [9.123, 2.1, 10.632], [7.429, 0.938, 7.409], [1.251, 6.856, 9.232], [4.977, 4.691, 3.578], [4.536, 7.06, 9.453], [0.158, 9.058, 0.651], [1.673, 1.004, 10.114]]}}, "structure_relaxed_by_dft": {"cubic_cell_side_angstrom": 10.594, "positions_angstrom": {"B": [[8.534, 7.075, 5.884], [0.127, 3.92, 9.378], [1.222, 6.155, 1.779], [8.864, 9.295, 6.779], [10.281, 4.331, 1.914], [2.751, 9.413, 7.962], [1.977, 3.935, 4.049], [10.456, 0.249, 5.876], [5.212, 8.912, 0.631], [0.333, 1.914, 4.242], [8.95, 1.476, 2.926], [7.282, 2.573, 4.502], [4.618, 5.095, 6.641], [1.876, 7.475, 3.862], [3.766, 0.264, 6.033], [5.698, 6.622, 1.866], [9.05, 5.706, 3.727], [4.773, 1.596, 8.971], [6.234, 5.12, 8.453], [6.209, 6.938, 6.625], [10.415, 10.206, 3.515], [10.545, 8.444, 5.155], [3.19, 10.194, 1.225], [0.36, 2.818, 6.416], [8.357, 3.73, 8.457], [7.119, 10.211, 10.335]], "N": [[6.567, 9.651, 0.809], [0.189, 9.848, 4.879], [1.543, 3.326, 7.08], [9.376, 5.113, 2.656], [9.421, 8.173, 6.051], [0.194, 1.608, 5.658], [3.172, 1.032, 1.055], [5.745, 5.179, 9.753], [10.251, 1.04, 3.283], [5.439, 5.997, 7.483]], "O": [[7.275, 4.37, 7.953], [1.054, 4.818, 9.516], [4.487, 5.358, 5.341], [3.532, 9.818, 6.917], [8.274, 2.464, 3.562], [10.452, 8.27, 9.444], [6.29, 3.478, 4.285], [2.028, 6.687, 2.746], [9.365, 4.334, 9.182], [2.772, 8.08, 8.309], [5.308, 1.497, 10.209], [5.663, 1.195, 2.232], [8.472, 2.356, 8.377], [0.63, 7.463, 4.513], [4.243, 9.381, 1.672], [3.297, 1.545, 6.218], [5.523, 7.428, 0.794], [7.583, 9.495, 7.161], [4.775, 9.006, 9.886], [4.468, 10.575, 4.925], [9.927, 3.125, 1.34], [0.977, 4.802, 1.731], [6.621, 9.604, 3.477], [8.519, 6.239, 4.783], [7.334, 1.766, 5.606], [6.269, 5.344, 1.76], [7.559, 6.837, 6.793], [1.707, 4.959, 4.941], [2.015, 9.623, 0.734], [0.955, 6.195, 7.222], [9.635, 10.483, 6.947], [2.916, 8.212, 4.286], [5.524, 1.295, 7.897], [1.956, 10.34, 8.62], [10.15, 3.96, 6.185], [4.128, 3.964, 7.241], [10.101, 9.261, 2.586], [5.635, 7.815, 5.795], [3.429, 2.064, 8.817], [0.327, 2.545, 9.532], [4.861, 3.443, 1.238], [5.226, 6.836, 3.114], [2.973, 6.389, 10.219], [0.672, 6.978, 0.831], [7.365, 3.21, 0.301], [1.033, 2.966, 3.791], [7.833, 0.267, 9.533], [10.399, 0.403, 0.121], [3.18, 3.829, 3.438], [8.225, 0.759, 1.929]], "Si": [[0.975, 4.853, 6.397], [3.096, 2.717, 7.284], [6.156, 4.244, 0.489], [4.677, 1.811, 1.107], [6.76, 10.589, 2.246]], "Zr": [[4.853, 8.739, 4.242], [9.056, 2.057, 10.555], [7.396, 0.904, 7.344], [1.225, 6.817, 9.181], [4.94, 4.672, 3.564], [4.502, 7.049, 9.402], [0.113, 8.98, 0.684], [1.668, 0.99, 10.088]]}}, "notes_on_the_results": {"known_limit": "Over the 6 cells of amorphous B₆₆Zr₂₂Si₁₂ oxynitride with 17% N, 8 of the 159 B atoms have only two neighbours. The learned potential's fast quench often leaves such atoms, so boron's coordination here, and the properties that depend on it, needn't be a real glass's."}, "run_times": ["melt and quench on the learned potential PET-MAD-S 1.6 (with VASP's single points, to correct its pressure), 6 runs (99 to 104 atoms): 7,046 to 7,620 s each on 4 vCPUs (AMD EPYC).", "r²SCAN+rVV10 relaxation in VASP, 6 runs (99 to 104 atoms): 336 to 772 s each on 16 vCPUs (AMD EPYC, Intel Xeon).", "r²SCAN response to a field in VASP, 4 runs (99 to 104 atoms): 966 to 1,431 s each on 16 vCPUs (AMD EPYC, Intel Xeon).", "r²SCAN+rVV10 force constants in VASP, 4 runs (99 to 104 atoms): 399 to 1,065 s each on 16 vCPUs (AMD EPYC, Intel Xeon).", "r²SCAN+rVV10 elastic constants in VASP, 6 runs (99 to 104 atoms): 737 to 1,252 s each on 16 vCPUs (AMD EPYC, Intel Xeon).", "HSE06 levels in VASP, 4 runs (99 to 104 atoms): 103 to 183 s each on 16 vCPUs (AMD EPYC, Intel Xeon).", "r²SCAN optical spectrum in VASP, 4 runs (99 to 104 atoms): 404 to 675 s each on 16 vCPUs (AMD EPYC, Intel Xeon)."]}